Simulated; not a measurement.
{"series": "Selective deposition: each precursor, with no inhibitor, on two surfaces. The first is bare Ru(0001), and the second is amorphous Ta₂O₅ with 4.7 OH per nm²", "what_changes": "the precursor", "about": "These values are gathered from the members' own records, and the series may have further members that aren't given here. A pair of members is compared in the methods that have both. The methods disagree on it if two put it in opposite orders, each by more than any stated margin, and it's otherwise too close to tell if one is within that margin. Signs are counted likewise. A percentage is null where the mean size is within the margin. Agreement between methods doesn't show that they're right.", "quantities": [{"quantity": "log₁₀ of the precursor's uptake on the first surface over that on the second, at 250 °C", "methods_and_checks": ["Plane-wave PAW DFT, on periodic slabs. Learned potentials quenched any glass and proposed the poses and paths, and r²SCAN+rVV10 refined the lowest, so it gives the structures, bond lengths and charges. The other functionals' energies are single points on those structures, with hybrids only where the slab has a gap. A lower pose or path may exist, and only a few sorts of first reaction were searched. Rates are by transition-state theory, with the precursor at 10 Pa, and some vibrations only estimated. They can't exceed the collisions, so methods that reach that limit agree whatever their barriers. The precursor's uptake is how often an empty site gains it for at least a second. Where the bound molecule stays that long, every collision is assumed to count, less any that a calculated saddle before that state turns back. Otherwise it's the collisions times the chance of its likeliest reaction that leaves its central atom there. It has a range where a product can fall back or carry that atom off, or where the whole molecule, if it ignored its neighbours, would fill most sites but leaves within a second, as the further step that uses that state up takes a second or no time. Where r²SCAN+rVV10 has a by-product leave within that second, its calculated exit is the further step, and gives no range. A method that gives a member such a range has no value for it, so the tallies leave it out, and can overstate the agreement. An H that splits off on a metal is assumed not to return. rev-vdW-DF2 and optB88-vdW are close kin, so their agreement shows little. A star marks what is bound to the surface, and ·H a molecule or ligand that has taken up a hydrogen. This method's transition states missed our check against measurements: r²SCAN+rVV10 put 18 of 19, mostly of small molecules on silicon and metals, lower against the gas than experiments do, and was off by 0.38 eV on average (76% of their mean size, or 3.7 decades in a rate at 250 °C), and rev-vdW-DF2 by 0.30 eV (59%). A second check judged r²SCAN+rVV10's mean errors by pass marks that we fixed beforehand. Its measurements are mostly of small molecules, and its desorptions mostly of weakly bound ones, near 200 K. The 55 free-energy barriers to desorption from metals were 22% off, mostly too high, which passes, but is no better than guessing one value for all (rev-vdW-DF2 was 30% off, mostly too low, and misses). Without Au and Ag r²SCAN+rVV10's error is 32%, which would miss. The 31 on bare oxides and graphite were 18% off, which passes (rev-vdW-DF2 was 29% off, and misses). The 20 prefactors of desorption were 1.5 decades off, mostly too high, which only just passes, but is no better than guessing one value for all. The 16 free-energy barriers to a first reaction on metals were 26% off, mostly too low, which misses (rev-vdW-DF2 was 26% off, mostly too low, and misses). The 14 free-energy barriers to a layer's decomposition on metals were 51% off, mostly too high, which misses, and is no better than guessing one value for all (rev-vdW-DF2 was 50% off, and misses). The worst was four times too high, in a perfect layer that left its fragments no free site, and 3 more layers gave no value. The 10 chances that a precursor reacts at a collision were 4.2 decades off, too high in 8, which misses, and is no better than guessing one value for all (rev-vdW-DF2 was 4.0 decades off, too high in 8, and misses). About half of those references are our estimates from the dose that saturates a face, whereas the calculation is for its best site. The 12 chances that H₂ or CH₄ reacts at a collision with a metal were 1.6 decades off, too high in 12, which passes (rev-vdW-DF2 was 1.0 decades off, too high in 10, and passes). The 43 full layers' densities were 27% off, which misses. On metals the outcome was right for 42 of 43 molecules that react on heating, and 18 of 27 that leave whole, which misses. Another 5 of its slowest cases hadn't ended. No rate was checked for a precursor of Mo, Ru or Hf, on a native oxide, or for any precursor on a layer. Such calculations failed our test of whether they predict a measured selectivity. A kinetic rule, which we fixed beforehand, turned their energies into a call of growth on one surface, on the other, or with no selectivity. It was right for 22 of 50 published cases (44%), where always saying “no selectivity” is right for 25. Of the 25 selective cases it got 6 and had 3 backwards, and it called 9 of the other 25 selective. Where all the functionals agreed it was right for 19 of 38. On 24 further cases it got 11, as does that same guess. This tests the slabs, the energies and that rule together, and says nothing of any one energy's accuracy. The simpler comparisons of rates that are given here weren't tested themselves, and neither they nor the methods' agreement should be read as a forecast of whether or where a film grows. Each surface is one small, ideal patch, which is taken to stay as it is. A rate is that of the most reactive site that was found, however scarce, so a face with few such sites can seem as reactive as one with many. Steps, grain boundaries, dirt, later reactions, the precursor's decomposition in the gas and the growth of nuclei are left out, so a ratio of first steps' rates isn't a film's selectivity."], "members": [{"member": "Ru(C₆H₆)(chd) [(benzene)(1,3-cyclohexadiene)ruthenium]", "note": "By r²SCAN+rVV10, on Ru(0001) the precursor binds by 4.0 eV and stays, and is assumed to be taken up at every collision, which is an upper limit, as any barrier on its way in is left out. On Ru(0001) its bound state already has a bond far longer than in the gas, and so is partly reacted. On Ta₂O₅ the precursor is taken up by reacting (O–H* + Ru(C₆H₆)(chd) → O–Ru(C₆H₆)(chd·H)*), at about 10^-8 s⁻¹, or at about 10^4 s⁻¹ if that product, which can fall back, is used up at once. On Ta₂O₅ that reaction may have an easier way than the one that is given, so the rate may be too low. Its calculated uptake is left undecided between the two by r²SCAN+rVV10 and optB88-vdW, but at least tenfold faster on Ru(0001) by rev-vdW-DF2. Its binding on Ru(0001) has these doubts. The bound molecule comes within 2.1 Å of its periodic image, so its energy includes that contact. The bound molecule has a bond far longer than in the gas (Ru–C, by 113%), so it's only loosely called whole. Its binding, and the barriers that count from it, are those of a molecule that has already opened or partly come apart. Its binding on Ta₂O₅ has these doubts. Its reaction on Ta₂O₅ has these doubts. Its path passes through a reacted state 0.3 eV below its product in r²SCAN+rVV10, in which the new bonds aren't yet those of the equation. The reaction may stop there, and that earlier step has no rate of its own here."}, {"member": "Ru(EtCp)(NC₄H₄) [(ethylcyclopentadienyl)(pyrrolyl)ruthenium]", "note": "By r²SCAN+rVV10, on Ru(0001) the precursor binds by 4.4 eV and stays, and is assumed to be taken up at every collision, which is an upper limit, as any barrier on its way in is left out. On Ru(0001) its bound state already has a bond far longer than in the gas, and so is partly reacted. On Ta₂O₅ the precursor is taken up by reacting (O–H* + Ru(EtCp)(NC₄H₄) → O–Ru(EtCp)* + pyrrole), at about 10^3 s⁻¹, or at about 10^4 s⁻¹ if the whole molecule, which fills most sites but leaves within a second, is used up at once. On Ta₂O₅ that uptake is an empty site's, but most sites hold the whole molecule, and so react at about 10^0 s⁻¹. Its calculated uptake is left undecided between the two by r²SCAN+rVV10 and rev-vdW-DF2, but within tenfold on the two by optB88-vdW. It's over 1 s⁻¹ on both by all 3 methods. Its binding on Ru(0001) has these doubts. The bound molecule comes within 2.4 Å of its periodic image, so its energy includes that contact. The bound molecule has a bond far longer than in the gas (Ru–C, by 99%), so it's only loosely called whole. Its binding, and the barriers that count from it, are those of a molecule that has already opened or partly come apart. Its reaction on Ta₂O₅ has these doubts. Its rate has the by-product leave before the product takes its settled form. If the two go together, the reaction may last more readily than its rate says, by up to 1.1 decades in r²SCAN+rVV10 at 250 °C. A path with a saddle 0.26 eV lower was passed over, for its poorer product or its other stages.", "optB88-vdW": 0.0}, {"member": "Ru(EtCp)(dmpd) [(2,4-dimethylpentadienyl)(ethylcyclopentadienyl)ruthenium]", "note": "By r²SCAN+rVV10, on Ru(0001) the precursor binds by 3.2 eV and stays, and is assumed to be taken up at every collision, which is an upper limit, as any barrier on its way in is left out. On Ru(0001) its bound state already has a bond far longer than in the gas, and so is partly reacted. On Ta₂O₅ the precursor is taken up by reacting (O–H* + Ru(EtCp)(dmpd) → O–Ru(EtCp)* + Hdmpd (one of its paths)), at about 10^-4 s⁻¹. On Ta₂O₅ that reaction may have an easier way than the one that is given, so the rate may be too low. Its calculated uptake is at least tenfold faster on Ru(0001) by all 3 methods. Its binding on Ru(0001) has these doubts. The bound molecule comes within 2.5 Å of its periodic image, so its energy includes that contact. The bound molecule has a bond far longer than in the gas (Ru–C, by 100%), so it's only loosely called whole. Its binding, and the barriers that count from it, are those of a molecule that has already opened or partly come apart. Its reaction on Ta₂O₅ has these doubts. Another proposed path, which might be lower, came to nothing in DFT. Its saddle is very loose, or another motion's. Its rate has the by-product leave before the product takes its settled form. If the two go together, the reaction may last more readily than its rate says, by up to 7.8 decades in r²SCAN+rVV10 at 250 °C.", "r²SCAN+rVV10": 8.2, "rev-vdW-DF2": 9.3, "optB88-vdW": 5.9}, {"member": "Ru(EtCp)₂ [bis(ethylcyclopentadienyl)ruthenium]", "note": "By r²SCAN+rVV10, on Ru(0001) the precursor binds by 3.2 eV and stays, and is assumed to be taken up at every collision, which is an upper limit, as any barrier on its way in is left out. On Ru(0001) its bound state already has a bond far longer than in the gas, and so is partly reacted. On Ta₂O₅ the precursor is taken up by reacting (O–H* + Ru(EtCp)₂ → O–Ru(EtCp)* + EtCpH), at about 10^-4 s⁻¹. Its calculated uptake is at least tenfold faster on Ru(0001) by r²SCAN+rVV10 and rev-vdW-DF2, but left undecided between the two by optB88-vdW. Its binding on Ru(0001) has these doubts. The bound molecule comes within 2.3 Å of its periodic image, so its energy includes that contact. The bound molecule has a bond far longer than in the gas (Ru–C, by 114%), so it's only loosely called whole. Its binding, and the barriers that count from it, are those of a molecule that has already opened or partly come apart.", "r²SCAN+rVV10": 8.6, "rev-vdW-DF2": 9.8}, {"member": "Ru(PhEt)(Et-chd) [(1-ethyl-1,4-cyclohexadiene)(ethylbenzene)ruthenium]", "note": "By r²SCAN+rVV10, on Ru(0001) the precursor binds by 3.4 eV and stays, and is assumed to be taken up at every collision, which is an upper limit, as any barrier on its way in is left out. On Ru(0001) its bound state already has a bond far longer than in the gas, and so is partly reacted. On Ta₂O₅ the precursor is taken up by reacting (Ru(PhEt)(Et-chd) → RuC₈H₁₂* + C₈H₁₀*, and then C₈H₁₀ leaves to the gas), at about 10^-5 s⁻¹, or at about 10^4 s⁻¹ if the product of another path (O–H* + Ru(PhEt)(Et-chd) → O–Ru(PhEt)(Et-chd·H)* (one of its paths)), which can fall back, is used up at once. On Ta₂O₅ part of that reaction's way has no calculated top, so the rate may be too high. On Ta₂O₅ that reaction may have an easier way than the one that is given, so the rate may be too low. On Ta₂O₅ a reaction whose path wasn't found could be faster. Its calculated uptake is left undecided between the two by r²SCAN+rVV10 and optB88-vdW, but at least tenfold faster on Ru(0001) by rev-vdW-DF2. Its binding on Ru(0001) has these doubts. The bound molecule comes within 2.3 Å of its periodic image, so its energy includes that contact. The bound molecule has a bond far longer than in the gas (Ru–C, by 91%), so it's only loosely called whole. Its binding, and the barriers that count from it, are those of a molecule that has already opened or partly come apart. Its binding on Ta₂O₅ has these doubts. Its reaction on Ta₂O₅ has these doubts. Its saddle is very loose, or another motion's. Its by-product was taken away and the rest relaxed. A short scan of any bond that held it met nothing harder than the reaction itself, but no saddle was searched for, so the rate is an upper limit. On its path the molecule comes near its periodic image, so the values include that contact. Its reaction energy is that of a lower form of the product, to which no way was calculated."}, {"member": "Ru(acac)₂(CO)₂ [bis(acetylacetonato)dicarbonylruthenium]", "note": "By r²SCAN+rVV10, on Ru(0001) the precursor binds by 4.3 eV and stays, and is assumed to be taken up at every collision, which is an upper limit, as any barrier on its way in is left out. On Ru(0001) its bound state already has a bond far longer than in the gas, and so is partly reacted. On Ta₂O₅ the precursor is taken up by reacting (O–H* + Ru(acac)₂(CO)₂ → O–Ru(acac)(CO)₂* + Hacac), at about 10^-1 s⁻¹. On Ta₂O₅ that reaction may have an easier way than the one that is given, so the rate may be too low. Its calculated uptake is at least tenfold faster on Ru(0001) by r²SCAN+rVV10 and rev-vdW-DF2, but left undecided between the two by optB88-vdW. It's over 1 s⁻¹ on both by optB88-vdW. Its binding on Ru(0001) has these doubts. The bound molecule has a bond far longer than in the gas (Ru–O, by 116%), so it's only loosely called whole. Its binding, and the barriers that count from it, are those of a molecule that has already opened or partly come apart. Its binding on Ta₂O₅ has these doubts. The bound molecule comes within 3.0 Å of its periodic image, so its energy includes that contact. D3's coefficients for Ru switch near these structures, by a step of about 0.08 eV for each such atom, so HSE06-D3(BJ)'s values are less sure. Its reaction on Ta₂O₅ has these doubts. Its saddle is very loose, or another motion's. On its path the molecule comes near its periodic image, so the values include that contact.", "r²SCAN+rVV10": 5.6, "rev-vdW-DF2": 7.8}, {"member": "Ru(acac)₃ [tris(acetylacetonato)ruthenium]", "note": "By r²SCAN+rVV10, on Ru(0001) the precursor binds by 4.9 eV and stays, and is assumed to be taken up at every collision, which is an upper limit, as any barrier on its way in is left out. On Ru(0001) its bound state already has a bond far longer than in the gas, and so is partly reacted. On Ta₂O₅ the precursor is taken up by reacting (O–H* + Ru(acac)₃ → O–Ru(acac)₂* + Hacac), at very roughly 10^-1 s⁻¹. On Ta₂O₅ the top is approximate, so the rate is rough. On Ta₂O₅ part of that reaction's way has no calculated top, so the rate may be too high. Its calculated uptake is at least tenfold faster on Ru(0001) by r²SCAN+rVV10 and rev-vdW-DF2, but left undecided between the two by optB88-vdW. It's over 1 s⁻¹ on both by optB88-vdW. Its binding on Ru(0001) has these doubts. The bound molecule comes within 2.9 Å of its periodic image, so its energy includes that contact. The bound molecule has a bond far longer than in the gas (Ru–O, by 118%), so it's only loosely called whole. Its binding, and the barriers that count from it, are those of a molecule that has already opened or partly come apart. Its binding on Ta₂O₅ has these doubts. The bound molecule comes within 2.8 Å of its periodic image, so its energy includes that contact. D3's coefficients for Ru switch near these structures, by a step of about 0.10 eV for each such atom, so HSE06-D3(BJ)'s values are less sure. Its reaction on Ta₂O₅ has these doubts. Its top is the highest structure on the lowest way through all that DFT's search calculated, and may be no true saddle. A stretch of that way, between two like minima, has no located saddle, and a higher one may lie there. On its path the molecule comes near its periodic image, so the values include that contact.", "r²SCAN+rVV10": 5.4, "rev-vdW-DF2": 7.8}, {"member": "Ru(chd)(CO)₃ [tricarbonyl(1,3-cyclohexadiene)ruthenium]", "note": "By r²SCAN+rVV10, on Ru(0001) the precursor binds by 4.2 eV and stays, and is assumed to be taken up at every collision, which is an upper limit, as any barrier on its way in is left out. On Ta₂O₅ the precursor is taken up by reacting (Ru(chd)(CO)₃ → Ru(chd)(CO)₂* + CO), at about 10^-7 s⁻¹. On Ta₂O₅ that reaction may have an easier way than the one that is given, so the rate may be too low. Its calculated uptake is at least tenfold faster on Ru(0001) by all 3 methods. Its reaction on Ta₂O₅ has these doubts. Another proposed path, which might be lower, came to nothing in DFT.", "rev-vdW-DF2": 12.5, "optB88-vdW": 9.0}, {"member": "Ru(dmbd)(CO)₃ [tricarbonyl(2,3-dimethylbutadiene)ruthenium]", "note": "By r²SCAN+rVV10, on Ru(0001) the precursor binds by 4.1 eV and stays, and is assumed to be taken up at every collision, which is an upper limit, as any barrier on its way in is left out. On Ta₂O₅ the precursor is taken up by reacting (O–H* + Ru(dmbd)(CO)₃ → O–Ru(CO)₃(dmbd·H)*), at about 10^-5 s⁻¹, or at about 10^0 s⁻¹ if that product, which can fall back, is used up at once. On Ta₂O₅ that reaction may have an easier way than the one that is given, so the rate may be too low. Its calculated uptake is at least tenfold faster on Ru(0001) by all 3 methods. Its reaction on Ta₂O₅ has these doubts. Another proposed path, which might be lower, came to nothing in DFT. Its reaction energy is that of a lower form of the product, to which no way was calculated."}, {"member": "Ru(dmpd)₂ [bis(2,4-dimethylpentadienyl)ruthenium]", "note": "By r²SCAN+rVV10, on Ru(0001) the precursor binds by 3.7 eV and stays, and is assumed to be taken up at every collision, which is an upper limit, as any barrier on its way in is left out. On Ru(0001) its bound state already has a bond far longer than in the gas, and so is partly reacted. On Ta₂O₅ the precursor is taken up by reacting (O–H* + Ru(dmpd)₂ → O–Ru(dmpd)* + Hdmpd), at about 10^4 s⁻¹. On Ta₂O₅ part of that reaction's way has no calculated top, so the rate may be too high. Its calculated uptake is within tenfold on the two by r²SCAN+rVV10 and optB88-vdW, but at least tenfold faster on Ru(0001) by rev-vdW-DF2. It's over 1 s⁻¹ on both by all 3 methods. Its binding on Ru(0001) has these doubts. The bound molecule comes within 2.5 Å of its periodic image, so its energy includes that contact. The bound molecule has a bond far longer than in the gas (Ru–C, by 91%), so it's only loosely called whole. Its binding, and the barriers that count from it, are those of a molecule that has already opened or partly come apart. Its reaction on Ta₂O₅ has these doubts. Its saddle is that of one stage of the reaction, and wasn't joined to the reactants and the product, so a higher one may lie on the way. ", "r²SCAN+rVV10": 0.2, "rev-vdW-DF2": 1.1, "optB88-vdW": 0.0}, {"member": "Ru(tmm)(CO)₃ [tricarbonyl(trimethylenemethane)ruthenium]", "note": "By r²SCAN+rVV10, on Ru(0001) the precursor binds by 4.2 eV and stays, and is assumed to be taken up at every collision, which is an upper limit, as any barrier on its way in is left out. On Ru(0001) its bound state already has a bond far longer than in the gas, and so is partly reacted. On Ta₂O₅ the precursor is taken up by reacting (O–H* + Ru(tmm)(CO)₃ → O–Ru(CO)₃(tmm·H)*), at about 10^-3 s⁻¹. On Ta₂O₅ that reaction may have an easier way than the one that is given, so the rate may be too low. Its calculated uptake is at least tenfold faster on Ru(0001) by all 3 methods. Its binding on Ru(0001) has these doubts. The bound molecule has a bond far longer than in the gas (Ru–C, by 61%), so it's only loosely called whole. Its binding, and the barriers that count from it, are those of a molecule that has already opened or partly come apart. Its reaction on Ta₂O₅ has these doubts. A path with a saddle 0.24 eV lower was passed over, for its poorer product or its other stages. Its reaction energy is that of a lower form of the product, to which no way was calculated.", "r²SCAN+rVV10": 7.0, "rev-vdW-DF2": 8.0, "optB88-vdW": 5.1}, {"member": "RuCpEt(CO)₂ [dicarbonyl(cyclopentadienyl)(ethyl)ruthenium]", "note": "By r²SCAN+rVV10, on Ru(0001) the precursor binds by 3.2 eV and stays, and is assumed to be taken up at every collision, which is an upper limit, as any barrier on its way in is left out. On Ta₂O₅ the precursor is taken up by reacting (O–H* + RuCpEt(CO)₂ → O–Ru(C₅H₅)(CO)₂* + C₂H₆), at about 10^-1 s⁻¹. Its calculated uptake is at least tenfold faster on Ru(0001) by all 3 methods. It's over 1 s⁻¹ on both by optB88-vdW. Its binding on Ta₂O₅ has these doubts. D3's coefficients for Ru switch near these structures, by a step of about 0.09 eV for each such atom, so HSE06-D3(BJ)'s values are less sure.", "r²SCAN+rVV10": 5.6, "rev-vdW-DF2": 6.5, "optB88-vdW": 3.7}, {"member": "RuO₄ [ruthenium tetroxide]", "note": "By r²SCAN+rVV10, on Ru(0001) the precursor binds by 4.8 eV and stays, and is assumed to be taken up at every collision, which is an upper limit, as any barrier on its way in is left out. On Ta₂O₅ the precursor is taken up by reacting (O–H* + RuO₄ → O–RuO₃(OH)*), at under 10^-10 s⁻¹, or at about 10^-7 s⁻¹ if that product, which can fall back, is used up at once. On Ta₂O₅ that reaction may have an easier way than the one that is given, so the rate may be too low. Its calculated uptake is at least tenfold faster on Ru(0001) by all 3 methods. Its binding on Ru(0001) has these doubts. The search for poses also met a reacted state (RuO₄ → RuO₂* + O* + O*) at about -6.7 eV in r²SCAN+rVV10, below the bound molecule and every product on the surface that is given. No path to it is given, so the molecule may be held more firmly than these values and rates suggest. One of its paths starts from a minimum at about -5.3 eV in r²SCAN+rVV10, which lies below the bound molecule but wasn't counted as whole. A molecule that settles there is held more firmly, and may face higher barriers, than is given. Its reaction on Ta₂O₅ has these doubts. A path with a saddle 0.24 eV lower was passed over, for its poorer product or its other stages."}]}, {"quantity": "the precursor's binding energy on the first clean surface less that on the second, in eV, which is negative where the first binds it more strongly"}]}